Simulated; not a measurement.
{"formula": "La2Au4Zn3Al", "space_group": "P-4m2", "property": "Bader charges", "method": {"name": "r²SCAN, with Bader's analysis of the density", "program": "our DFT code", "known_error": "In our tests on over 100 crystals, our DFT code's and VASP's mean charges of an element differed by 0.01 e in the median, and by about 0.3 e at most, in perchlorates, where our DFT code's match a calculation with all the electrons."}, "notes": ["Sites are numbered by element in the order of the structure's list, and are given only where an element's atoms differ by 0.05 e or more.", "A Bader charge is not an oxidation state: in a salt it's usually smaller, and in an alloy it also counts how the atoms share the space.", "Our own script averages the atoms' charges, and gives any maximum of the density on a bond between two like atoms of a non-metal or metalloid to those atoms.", "Electrons between the atoms, as in an electride, count as an atom's unless the density has a maximum there.", "The values leave out spin–orbit coupling."], "values": {"mean_charges_e": {"La": 1.65, "Au": -1.39, "Zn": 0.25, "Al": 1.51}, "charges_of_unlike_sites_e": {"Au1": -0.87, "Au2": -0.88, "Au3": -1.91}, "mean_basin_volumes_Å3": {"La": 22.7, "Au": 27.1, "Zn": 14.5, "Al": 9.8}}, "structure": {"cell": {"a": 4.489, "c": 10.282}, "sites": [["La", "2g", 0, 0.5, 0.2489], ["Au", "1a", 0, 0, 0], ["Au", "1b", 0.5, 0.5, 0], ["Au", "2g", 0, 0.5, 0.6269], ["Zn", "1c", 0.5, 0.5, 0.5], ["Zn", "2g", 0, 0.5, 0.8724], ["Al", "1d", 0, 0, 0.5]], "relaxed_in": "r²SCAN", "starting_structure": "a calculated one from the Alexandria database"}, "ground_state": {"method": "r²SCAN", "program": "our DFT code", "energy_above_hull_meV_per_atom": 14, "magnetic_order": "none"}, "run_times": {"this_property": ["Our DFT code, r²SCAN single point with Bader charges (10 atoms, 432 k-points): 40 s on 4 vCPUs (AMD EPYC)."]}}